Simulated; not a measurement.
{"formula": "Hg3AsS4Br", "space_group": "P6_3mc", "property": "an insulator's quasiparticle gap, with spin–orbit coupling", "method": {"name": "G₀W₀ with spin–orbit coupling, starting from the crystal as relaxed in r²SCAN", "program": "dft", "run_in": "G₀W₀ with spin–orbit coupling", "as_run": ["G₀W₀ from r²SCAN, by the DFT code, on the structure that r²SCAN relaxed in the DFT code, with the screening's full dependence on frequency and without phonons. Each band edge is then moved as spin–orbit coupling moves it in r²SCAN."], "by_quantity": ["band gap, least direct gap: G₀W₀ from r²SCAN, plus r²SCAN's shift by spin–orbit coupling"], "in_general": "One step of many-body perturbation theory corrects the band edges, usually r²SCAN's. With elements beyond Ni, each then moves as spin–orbit coupling moves it in r²SCAN. Excitons and phonons are left out. On 23 heavy-atom crystals it missed measured gaps by 0.2 eV on average and 0.9 at worst, mostly too wide. Beyond those, CsF's was 0.8 too narrow. Copper's filled d levels make gaps about 1 eV too narrow, probably partly because our basis is incomplete. The DFT code calculates the quasiparticle levels, and r²SCAN's with and without the coupling. Our own scripts extrapolate the first in plane waves and k-points, interpolate them onto the crystal's denser bands, and add the coupling's effect.", "caveats": ["No parameter was fitted to measurement, but r²SCAN is G₀W₀'s usual start here because it came nearest to measured gaps in tests, which may have included this crystal."]}, "notes": ["G₀W₀ from r²SCAN, by the DFT code, on the structure that r²SCAN relaxed in the DFT code, with the screening's full dependence on frequency and without phonons. Each band edge is then moved as spin–orbit coupling moves it in r²SCAN."], "structure": {"cell": {"a": 7.505, "c": 9.626}, "sites": [["Hg", "6c", 0.496, 0.504, 0], ["As", "2a", 0, 0, 0.0128], ["S", "2b", "1/3", "2/3", 0.1328], ["S", "6c", 0.1492, 0.8508, 0.3874], ["Br", "2b", "1/3", "2/3", 0.7174]], "relaxed_in": "r²SCAN", "starting_structure": "a measured one from the Crystallography Open Database"}, "values": {"band_gap_by_G₀W₀_plus_r²SCAN's_shift_by_spin–orbit_coupling_in_eV": 2.66, "least_direct_gap_by_G₀W₀_plus_r²SCAN's_shift_by_spin–orbit_coupling_in_eV": 2.88, "excess_of_the_least_direct_gap_over_the_band_gap_by_G₀W₀_plus_r²SCAN's_shift_by_spin–orbit_coupling_in_eV": 0.23}, "notes_on_the_results": {"notes": ["Band gap in G₀W₀, with spin–orbit coupling: 2.66 eV, indirect, from M to Γ. The least direct gap is 2.88 eV, at Γ. Without the coupling the band gap is 2.65 eV. The steps and the error that follow are of that gap.", "In r²SCAN, G₀W₀'s two edge states lie 1.80 eV apart. With bare exact exchange in place of r²SCAN's exchange and correlation they would lie 7.8 eV apart, so screening takes back 5.1 eV. The quasiparticles' weights Z are 0.75 at the top and 0.79 at the bottom.", "Convergence: 18 k-points, with the screening and the empty bands cut off at 100 eV, give an unconverged 2.56 eV. Extrapolating the mesh, from 8 and 18 points, changes that by +0.04 eV. Extrapolating the basis, by runs with harder PAW files and cutoffs of up to 260 eV on a coarser mesh, and by a remainder that is fitted to higher cutoffs in small cells, changes it by +0.05 eV. The numerical error is about ±0.07 eV, mostly from the basis."], "on_the_method": {"caveats": ["The numerical error is about ±0.07 eV, mostly from the basis."], "uncertainty_of_the_calculation": {"band gap": "0.07 eV"}}}, "run_times": {"this_calculation": ["G₀W₀@r²SCAN quasiparticle energies with their ground state, 3 runs (18 atoms): from 18 s (1 k-point, 1,172 bands, 100 eV screening cutoff) to 62 s (2×2×2 k-mesh, 1,172 bands, 100 eV screening cutoff) on 4 vCPUs (AMD EPYC), summing to 1.8 min.", "G₀W₀@r²SCAN quasiparticle energies with their ground state, 2 runs (18 atoms): 13 s (1 k-point, 2,376 bands, 165 eV screening cutoff) and 84 s (18 k-points, 1,172 bands, 100 eV screening cutoff) on 16 vCPUs (AMD EPYC).", "G₀W₀@r²SCAN quasiparticle energies with their ground state (18 atoms, 1 k-point, 4,586 bands, 260 eV screening cutoff): 50 s on 60 vCPUs (AMD EPYC).", "r²SCAN single point with band energies, 2 runs (18 atoms, 3×3×3 k-mesh, bands at 4 k-points): 15 to 30 s each on 4 vCPUs (AMD EPYC).", "r²SCAN+SOC single point with band energies (18 atoms, 3×3×3 k-mesh, with a search for the band edges over many further k-points): 83 s on 16 vCPUs (Intel Xeon).", "Together these used 1.8 vCPU-hours."]}}